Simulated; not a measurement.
{"formula": "ZrGeTeSe3", "space_group": "Cmc2_1", "property": "Bader charges", "method": {"name": "r²SCAN+rVV10, with Bader's analysis of the density", "program": "our DFT code", "known_error": "In our tests on over 100 crystals, our DFT code's and VASP's mean charges of an element differed by 0.01 e in the median, and by about 0.3 e at most, in perchlorates, where our DFT code's match a calculation with all the electrons."}, "notes": ["Sites are numbered by element in the order of the structure's list, and are given only where an element's atoms differ by 0.05 e or more.", "A Bader charge is not an oxidation state: in a salt it's usually smaller, and in an alloy it also counts how the atoms share the space.", "Our own script averages the atoms' charges, and gives any maximum of the density on a bond between two like atoms of a non-metal or metalloid to those atoms.", "The values leave out spin–orbit coupling.", "The remaining notes are on the crystal's structure and ground state.", "Without spin–orbit coupling, a narrow gap in r²SCAN+rVV10 of a compound of Sb, Te, Hg or Tl can be too wide as well as too narrow.", "With spin–orbit coupling a gap in r²SCAN+rVV10 is usually too narrow, so it needn't be nearer the real one than the gap without."], "structure": {"cell": {"a": 3.798, "b": 15.056, "c": 10.864}, "sites": [["Zr", "4a", 0, 0.153, 0], ["Ge", "4a", 0, 0.2762, 0.1999], ["Te", "4a", 0, 0.2068, 0.4258], ["Se", "4a", 0, 0.1201, 0.7392], ["Se", "4a", 0, 0.4048, 0.6669], ["Se", "4a", 0, 0.4771, 0.4744]], "relaxed_in": "r²SCAN+rVV10", "starting_structure": "a calculated one from the Open Quantum Materials Database"}, "values": {"mean_charges_e": {"Zr": 1.83, "Ge": 0.45, "Te": -0.65, "Se": -0.54}, "charges_of_unlike_sites_e": {"Se1": -0.69, "Se2": -0.48, "Se3": -0.46}, "mean_basin_volumes_Å3": {"Zr": 13.7, "Ge": 18.5, "Te": 35.6, "Se": 29.2}}, "ground_state": {"method": "r²SCAN+rVV10", "program": "our DFT code", "energy_above_hull_meV_per_atom": 71, "magnetic_order": "none"}, "run_times": {"this_property": ["Our DFT code, r²SCAN+rVV10 single point with Bader charges (12 atoms, 144 k-points): 34 s on 4 vCPUs (AMD EPYC)."]}}